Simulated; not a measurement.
{"formula": "AsPO4", "space_group": "Pnma", "property": "lattice thermal conductivity", "of": {"temperature_K": 600}, "method": {"name": "the phonons' Boltzmann equation with three-phonon, four-phonon and isotope scattering, and wave-like tunnelling between branches, on forces from r²SCAN+rVV10", "program": "Our DFT code, phono3py 4.13 and FourPhonon 1.3, with our own scripts for the force constants", "known_error": "Our test against measurement left out runs that failed such a check."}, "notes": ["An element's sites are numbered in the order in which the structure lists them.", "Wavevectors q are in the reciprocal axes of the conventional cell.", "The remaining notes are on the crystal's structure and ground state.", "The gap in r²SCAN+rVV10 is typically 20 to 30% too narrow, by our tests."], "caution": "Some of these results are doubtful; see the notes after them.", "values": {"conductivity_W_per_m_K": null}, "structure": {"cell": {"a": 8.301, "b": 5.04, "c": 7.108}, "sites": [["As", "4c", 0.2494, 0.25, 0.1998], ["P", "4c", 0.0782, 0.25, 0.819], ["O", "4c", 0.2333, 0.25, 0.9457], ["O", "4c", 0.4208, 0.25, 0.5827], ["O", "8d", 0.0971, 0.0043, 0.6863]], "relaxed_in": "r²SCAN+rVV10", "starting_structure": "a measured one from the Crystallography Open Database"}, "ground_state": {"method": "r²SCAN+rVV10", "program": "our DFT code", "energy_above_hull_meV_per_atom": 0, "magnetic_order": "none"}, "notes_on_the_results": {"notes": ["The conductivity isn't settled, since much of the heat would pass by tunnelling between modes, which this method overestimates in a crystal of weakly bound layers, chains or molecules.", "The solution itself came to 2.14 W/(m K), as a mean over directions. That and the figures below may be far off, and count as no values. The force constants were fitted to the forces in 58 randomly displaced supercells, with Born charges found by perturbation theory in our DFT code with r²SCAN.", "By direction, the solution came to 1.47 W/(m K) along a, 3.59 along b and 1.35 along c. The lowest isn't settled, since much of it is tunnelling between modes, which this method overestimates across weakly bound layers or chains.", "The heat capacity is 2.89 MJ/(m³ K). In displacements as large as classical thermal motion's, the cubic forces are 18% of the harmonic ones. The strongest bonds set that figure, which says little of a loosely held atom. Over all the modes, most of which carry little heat, the phonons' widths are on average 4.5% of their frequencies. Four-phonon collisions make 23% of the scattering of those that carry the heat.", "Half of the heat is carried by phonons below 69 cm⁻¹, and nine tenths below 424, in a spectrum that reaches 1263 and whose widest gap runs from 727 to 898. Half is carried by free paths of over 6.1 nm, in modes that hold 1.7% of the heat capacity. Half is carried by phonons that are faster than 2.7 km/s, and half by those that live longer than 2.0 ps. These medians follow whichever modes still carry the heat, so more scattering can raise them.", "By frequency, in steps of 100 cm⁻¹ from zero, the shares of the heat are 71, 11, 5, 1, 5, 1 and 2%, with 3% above 700. By branch, counted from the lowest at each wavevector, the first 6 carry 13, 21, 18, 6, 4 and 4%, and the other 66 together 33%.", "These are the 8 modes with the largest shares of the heat on this mesh of 225 wavevectors, each with its number of equivalent wavevectors, its frequency, speed and lifetime, and their joint share: branch 2 at q = (0, 1/9, 0), ×2, 24 cm⁻¹, 3.7 km/s, 33 ps, 5.0%; branch 3 at q = (0, 1/9, 1/5), ×4, 64 cm⁻¹, 5.6 km/s, 4.7 ps, 3.6%; branch 3 at q = (1/5, 0, 0), ×2, 30 cm⁻¹, 3.7 km/s, 13 ps, 2.3%; branch 3 at q = (1/5, 1/9, 1/5), ×8, 66 cm⁻¹, 4.9 km/s, 2.0 ps, 2.1%; branch 2 at q = (0, 0, 1/5), ×2, 28 cm⁻¹, 2.6 km/s, 19 ps, 2.1%; branch 3 at q = (0, 0, 1/5), ×2, 34 cm⁻¹, 3.3 km/s, 10 ps, 1.7%; branch 1 at q = (1/5, 1/9, 0), ×4, 31 cm⁻¹, 3.0 km/s, 8.0 ps, 1.6%; branch 2 at q = (1/5, 0, 0), ×2, 23 cm⁻¹, 2.7 km/s, 16 ps, 1.6%. The modes nearest Γ also stand for the longer waves that the mesh misses, so their shares, and those of the lowest frequencies, depend on the mesh. The four-phonon rates are sampled at random, so the lifetime and share of a mode that is scattered mostly that way can be far off.", "It would be 28% higher without four-phonon scattering, the same with one isotope of each element, and 1% lower by relaxation times, which treat every collision as resisting the flow. Tunnelling between modes gives 21% of it, or 0.45 W/(m K), which is left out of the shares of the heat above. Our own correction for the longest sound waves, which phono3py's mesh samples poorly, gives 10% of the conductivity. In grains of 100 nm, whose walls scatter every phonon, it is 1.92 W/(m K), or 90% as much. Of the heat in those grains, tunnelling aside, half is carried below 73 cm⁻¹ and nine tenths below 461, and the lowest three branches carry 47%. Tunnelling isn't calculated again for the mean values without four-phonon scattering, with one isotope of each element and in grains, but is held at 0.45 W/(m K).", "By the fitted force constants, the lowest optical mode at Γ is 61 cm⁻¹, moving the atoms mostly along b, with 61% of its kinetic energy on As, 25% on O (18% on O3) and 14% on P; and the lowest mode of the waves that double the cell, at q = (1/2, 0, 0), is 39 cm⁻¹, moving the atoms mostly along b, with 52% of its kinetic energy on As, 32% on O (18% on O3) and 16% on P. Under 40 cm⁻¹ the fit can be off by tens of cm⁻¹, and can hide a weak instability.", "At 600 K its phonons are strongly damped. Heat then also shifts their frequencies, which is left out, and can change the value by a third or more.", "A separate calculation of its harmonic spectrum, by frozen waves, found no imaginary mode at its own wavevectors.", "The remaining notes are on the crystal's structure and ground state.", "An estimate puts this formula's other structure higher. It rests on a stored DFT result in VASP's r²SCAN+D4, shifted by a fit to the scale of our DFT code's r²SCAN+rVV10. Only the shift depends on a structure that a learned potential relaxed."]}, "run_times": {"this_property": ["Drawing of randomly displaced supercells: 2 s on 4 vCPUs (AMD EPYC).", "Our DFT code, r²SCAN+rVV10 single point, 62 runs: from 8 s (72 atoms, 4 k-points) to 46 s (120 atoms, 2×2×2 k-mesh) on 16 vCPUs (AMD EPYC), summing to 14 min.", "Our DFT code, r²SCAN DFPT permittivity and Born charges with their ground state (24 atoms, 36 k-points, further k-points of its own for the field's response): 15 s on 16 vCPUs (AMD EPYC).", "phono3py and FourPhonon, phonon Boltzmann transport with three-phonon scattering and randomly sampled four-phonon processes, after a fit of force constants to given forces (24 atoms, 225 three-phonon q-points): 4.8 min on 16 vCPUs (AMD EPYC).", "Together these used 5.1 vCPU-hours."]}}